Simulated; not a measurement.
{"material": "Nb₃Sn on diamond(110)", "family": "contacts to diamond", "design": {"semiconductor": "diamond", "face": "(110)", "contact": "Nb3Sn", "termination": null}, "name": "Nb₃Sn on diamond(110)", "semiconductor": "diamond", "semiconductor_face": "(110)", "contact": "Nb3Sn", "contact_structure": "relaxed from COD 1523423", "contact_space_group": "Pm-3n", "spin": "none, so any magnetic order is left out", "terminating_element": null, "segregated_element": null, "method": "Periodic cells of alternating semiconductor and contact, each with two interfaces and its own orientation of the contact, which takes the strain. The learned potential PET-MAD chose each cell's endings and arrangement. Our DFT code then relaxed all but the semiconductor's middle in r²SCAN (PAW, 480 eV). A barrier joins r²SCAN's Fermi level to the bulk's HSE06 band edges through the electrostatic potential in that middle, with spin–orbit coupling in the valence edge. It and the interface energy are means of the cell's two interfaces. The interface energy is against the bulk semiconductor and the strained contact, whose strain energy is the learned potential's, at the chemical potentials given, which are in the middle of any range that is left free, and against the pure element for any added atoms. That with no reservoir has each cell at the potentials that favour it least, of those that the two crystals allow. A relaxation has settled once its forces are under 0.12 eV/Å and the next step promises under 0.03 eV, or once they are under 0.35 eV/Å and two steps have gained under 0.03 eV.", "check_against_measurements": {"summary": "This method failed its comparison with measurements on such contacts. Against published hole barriers of 38 contacts on bare or terminated diamond, it was 0.62 eV off (root mean square), and 0.31 eV too high on average. The difference between two contacts or terminations was 0.66 eV off, which ties with the 0.67 eV of predicting none. Compounds and interface energies are unchecked. That comparison came before terminated faces were made to keep their order, and a rerun of most of those cases was no better. The calculated gap is 5.30 eV, against a measured 5.47 (as quoted by Baumann and Nemanich, Journal of Applied Physics 83, 2072, 1998). So these values are this method's, and aren't known to be a real contact's.", "properties": {}}, "notes": ["with one cell, the barrier is that of the arrangement found, and another search could give a different one", "every interface is clean and at 0 K; the search lets the outer 3 to 4 Å of each crystal mix, which for a reactive metal can take up most or all of the contact, as that may be only 11 Å thick", "the search is short and can miss the lowest arrangement, and the barriers have no image lowering or band bending", "the k-mesh is shifted to leave out the zone's centre, so states at a band's very edge aren't sampled; a negative barrier means that the Fermi level lies in the band, and its size is rough", "VASP supplied the band edges' small steps from the k-mesh to the true extrema, and the spin–orbit shift"], "electron_barrier_eV": 4.3, "hole_barrier_eV": 1.0, "hse06_band_gap_eV": 5.3, "interface_energy_J_per_m2": 3.15, "interface_energy_with_no_reservoir_J_per_m2": 3.3, "values_are": "means over the cells", "cells_without_a_result": 0, "barrier_standard_error_eV": 0.2, "barrier_standard_error_is": "from the difference between a cell's two interfaces", "chemical_potentials_against_the_elements_eV": {"C": 0.0, "Nb": -0.17, "Sn": -0.51}, "cells": [{"contact_face": "(110)", "contact_strains_percent": [-5.1, -5.1], "area_angstrom2": 35.9, "formula": "C103Nb22Sn6", "electron_barrier_eV": 4.3, "hole_barrier_eV": 1.0, "interface_energy_J_per_m2": 3.15, "rough_electron_barriers_at_the_semiconductors_upper_and_lower_faces_from_the_field_in_its_middle_eV": [4.1, 4.5], "k_mesh": [6, 4, 1], "largest_force_eV_per_angstrom": 0.285, "relaxation_settled": true, "thickest_mixed_layer_angstrom": 0.5, "contact_atoms": 28, "contact_atoms_over_3.6_angstrom_from_the_semiconductors": 15, "structure_from_the_learned_potential": {"lattice_angstrom": [[5.035, 0.0, 0.0], [0.0, 7.121, 0.0], [-1.218, 1.125, 30.445]], "species": ["Nb", "Nb", "Sn", "Sn", "Nb", "Nb", "Nb", "Nb", "C", "C", "C", "C", "C", "C", "C", "C", "C", "C", "C", "C", "C", "C", "C", "C", "C", "C", "C", "C", "C", "C", "C", "C", "C", "C", "C", "C", "C", "C", "C", "C", "C", "C", "C", "C", "C", "C", "C", "C", "C", "C", "C", "C", "C", "C", "C", "C", "C", "C", "C", "C", "C", "C", "C", "C", "C", "C", "C", "C", "C", "C", "C", "C", "C", "C", "C", "C", "C", "C", "C", "C", "C", "C", "C", "C", "C", "C", "C", "C", "C", "C", "C", "C", "C", "C", "C", "C", "C", "C", "C", "C", "C", "C", "C", "C", "C", "C", "C", "C", "C", "C", "Nb", "Nb", "C", "Nb", "Nb", "Nb", "Nb", "Sn", "Sn", "Nb", "Nb", "Nb", "Nb", "Nb", "Nb", "Sn", "Sn", "Nb", "Nb", "Nb", "Nb"], "cartesian_positions_angstrom": [[3.772, 0.243, -11.303], [1.249, 2.053, -11.225], [1.253, 6.279, -10.345], [3.767, 3.105, -10.264], [3.771, 5.69, -8.888], [1.25, 3.758, -8.742], [-0.007, 1.075, -8.598], [2.516, 1.07, -8.597], [1.255, 5.357, -6.972], [-0.008, 6.222, -6.959], [2.52, 6.219, -6.956], [0.028, 2.65, -6.931], [2.476, 2.654, -6.936], [3.768, 1.822, -6.882], [3.775, 5.393, -6.831], [1.253, 1.775, -6.834], [2.507, 3.572, -5.701], [0.007, 3.574, -5.7], [1.258, 4.458, -5.695], [3.774, 4.43, -5.683], [2.509, 0.012, -5.665], [-0.008, 0.013, -5.668], [3.768, 0.892, -5.651], [1.251, 0.87, -5.63], [2.523, 6.225, -4.41], [2.512, 2.672, -4.411], [1.257, 5.344, -4.417], [-0.001, 2.673, -4.411], [5.03, 6.228, -4.414], [3.778, 5.332, -4.404], [1.255, 1.777, -4.392], [3.775, 1.783, -4.398], [0.0, 0.0, -3.147], [3.777, 4.451, -3.147], [0.0, 3.561, -3.147], [3.777, 0.89, -3.147], [2.518, 0.0, -3.147], [1.259, 4.451, -3.147], [2.518, 3.561, -3.147], [1.259, 0.89, -3.147], [1.259, 1.78, -1.888], [0.0, 6.231, -1.888], [1.259, 5.341, -1.888], [0.0, 2.67, -1.888], [3.777, 1.78, -1.888], [2.518, 6.231, -1.888], [3.777, 5.341, -1.888], [2.518, 2.67, -1.888], [2.518, 3.561, -0.629], [1.259, 0.89, -0.629], [2.518, 0.0, -0.629], [1.259, 4.451, -0.629], [0.0, 3.561, -0.629], [3.777, 0.89, -0.629], [0.0, 0.0, -0.629], [3.777, 4.451, -0.629], [3.777, 5.341, 0.629], [2.518, 2.67, 0.629], [3.777, 1.78, 0.629], [2.518, 6.231, 0.629], [1.259, 5.341, 0.629], [0.0, 2.67, 0.629], [1.259, 1.78, 0.629], [0.0, 6.231, 0.629], [0.0, 0.0, 1.888], [3.777, 4.451, 1.888], [0.0, 3.561, 1.888], [3.777, 0.89, 1.888], [2.518, 0.0, 1.888], [1.259, 4.451, 1.888], [2.518, 3.561, 1.888], [1.259, 0.89, 1.888], [1.259, 1.78, 3.147], [0.0, 6.231, 3.147], [1.259, 5.341, 3.147], [0.0, 2.67, 3.147], [3.777, 1.78, 3.147], [2.518, 6.231, 3.147], [3.777, 5.341, 3.147], [2.518, 2.67, 3.147], [3.77, 4.45, 4.399], [1.25, 0.893, 4.405], [5.029, 0.007, 4.403], [2.512, 3.558, 4.408], [3.772, 0.892, 4.412], [1.246, 4.449, 4.403], [-0.012, 3.552, 4.415], [2.511, 0.005, 4.405], [3.767, 5.353, 5.64], [-0.009, 6.221, 5.65], [1.251, 5.35, 5.655], [2.517, 6.234, 5.658], [1.252, 1.782, 5.684], [3.771, 1.779, 5.679], [-0.004, 2.659, 5.692], [2.512, 2.658, 5.684], [2.515, 3.575, 6.871], [3.763, 4.445, 6.875], [1.262, 0.875, 6.893], [1.266, 4.418, 6.893], [0.01, 7.114, 6.918], [2.508, 0.034, 6.933], [0.005, 3.579, 6.945], [3.775, 0.889, 6.94], [3.736, 5.355, 8.118], [1.283, 5.28, 8.124], [2.484, 6.198, 8.127], [0.011, 6.112, 8.187], [3.954, 1.735, 8.205], [4.89, 2.865, 8.277], [0.843, 1.034, 9.045], [2.744, 3.432, 9.083], [3.708, 1.308, 9.591], [3.735, 6.129, 10.178], [1.204, 5.713, 10.277], [0.029, 3.034, 10.788], [2.518, 1.458, 11.354], [2.594, 4.086, 12.162], [0.076, 0.463, 12.307], [2.589, 6.69, 13.28], [0.055, 4.859, 13.233], [1.297, 2.275, 14.233], [3.801, 2.281, 14.178], [2.552, 4.894, 15.136], [0.045, 6.701, 15.15], [0.033, 4.005, 16.172], [2.564, 0.505, 16.17], [2.552, 3.181, 17.282], [0.042, 1.349, 17.272], [1.3, 5.808, 18.064], [3.809, 5.804, 18.065]]}, "structure_relaxed_in_r2scan": {"lattice_angstrom": [[5.035, 0.0, 0.0], [0.0, 7.121, 0.0], [-1.281, 1.182, 30.378]], "species": ["Nb", "Nb", "Sn", "Sn", "Nb", "Nb", "Nb", "Nb", "C", "C", "C", "C", "C", "C", "C", "C", "C", "C", "C", "C", "C", "C", "C", "C", "C", "C", "C", "C", "C", "C", "C", "C", "C", "C", "C", "C", "C", "C", "C", "C", "C", "C", "C", "C", "C", "C", "C", "C", "C", "C", "C", "C", "C", "C", "C", "C", "C", "C", "C", "C", "C", "C", "C", "C", "C", "C", "C", "C", "C", "C", "C", "C", "C", "C", "C", "C", "C", "C", "C", "C", "C", "C", "C", "C", "C", "C", "C", "C", "C", "C", "C", "C", "C", "C", "C", "C", "C", "C", "C", "C", "C", "C", "C", "C", "C", "C", "C", "C", "C", "C", "Nb", "Nb", "C", "Nb", "Nb", "Nb", "Nb", "Sn", "Sn", "Nb", "Nb", "Nb", "Nb", "Nb", "Nb", "Sn", "Sn", "Nb", "Nb", "Nb", "Nb"], "cartesian_positions_angstrom": [[3.768, 0.157, -11.29], [1.256, 2.015, -11.281], [1.254, 6.266, -10.298], [3.772, 3.024, -10.226], [3.773, 5.634, -8.921], [1.253, 3.756, -8.819], [-0.008, 1.05, -8.55], [2.518, 1.05, -8.55], [1.254, 5.35, -6.962], [-0.002, 6.223, -6.952], [2.509, 6.225, -6.952], [0.026, 2.65, -6.926], [2.482, 2.65, -6.927], [3.772, 1.82, -6.853], [3.771, 5.408, -6.841], [1.254, 1.787, -6.807], [2.51, 3.584, -5.696], [0.003, 3.583, -5.694], [1.256, 4.463, -5.7], [3.775, 4.441, -5.694], [2.515, 0.017, -5.661], [-0.0, 0.017, -5.663], [3.775, 0.896, -5.645], [1.258, 0.875, -5.631], [2.517, 6.22, -4.414], [2.515, 2.678, -4.415], [1.257, 5.333, -4.416], [0.001, 2.675, -4.414], [5.033, 6.222, -4.415], [3.776, 5.337, -4.403], [1.259, 1.783, -4.388], [3.774, 1.791, -4.392], [0.0, 0.0, -3.147], [3.777, 4.451, -3.147], [0.0, 3.561, -3.147], [3.777, 0.89, -3.147], [2.518, 0.0, -3.147], [1.259, 4.451, -3.147], [2.518, 3.561, -3.147], [1.259, 0.89, -3.147], [1.259, 1.78, -1.888], [0.0, 6.231, -1.888], [1.259, 5.341, -1.888], [0.0, 2.67, -1.888], [3.777, 1.78, -1.888], [2.518, 6.231, -1.888], [3.777, 5.341, -1.888], [2.518, 2.67, -1.888], [2.518, 3.561, -0.629], [1.259, 0.89, -0.629], [2.518, 0.0, -0.629], [1.259, 4.451, -0.629], [0.0, 3.561, -0.629], [3.777, 0.89, -0.629], [0.0, 0.0, -0.629], [3.777, 4.451, -0.629], [3.777, 5.341, 0.629], [2.518, 2.67, 0.629], [3.777, 1.78, 0.629], [2.518, 6.231, 0.629], [1.259, 5.341, 0.629], [0.0, 2.67, 0.629], [1.259, 1.78, 0.629], [0.0, 6.231, 0.629], [0.0, 0.0, 1.888], [3.777, 4.451, 1.888], [0.0, 3.561, 1.888], [3.777, 0.89, 1.888], [2.518, 0.0, 1.888], [1.259, 4.451, 1.888], [2.518, 3.561, 1.888], [1.259, 0.89, 1.888], [1.259, 1.78, 3.147], [0.0, 6.231, 3.147], [1.259, 5.341, 3.147], [0.0, 2.67, 3.147], [3.777, 1.78, 3.147], [2.518, 6.231, 3.147], [3.777, 5.341, 3.147], [2.518, 2.67, 3.147], [3.776, 4.45, 4.405], [1.256, 0.899, 4.41], [5.039, 0.008, 4.403], [2.521, 3.555, 4.404], [3.783, 0.895, 4.412], [1.262, 4.447, 4.405], [-0.0, 3.561, 4.411], [2.518, 0.015, 4.399], [3.772, 5.364, 5.642], [0.003, 6.222, 5.651], [1.261, 5.351, 5.652], [2.521, 6.245, 5.649], [1.251, 1.79, 5.687], [3.777, 1.784, 5.675], [-0.004, 2.672, 5.685], [2.516, 2.66, 5.681], [2.519, 3.578, 6.866], [3.763, 4.452, 6.882], [1.267, 0.883, 6.896], [1.266, 4.417, 6.898], [0.02, 7.118, 6.922], [2.507, 0.037, 6.929], [-0.004, 3.576, 6.942], [3.784, 0.892, 6.933], [3.732, 5.369, 8.113], [1.286, 5.307, 8.12], [2.487, 6.213, 8.126], [0.008, 6.124, 8.176], [3.958, 1.732, 8.193], [4.862, 2.862, 8.285], [0.86, 1.012, 9.057], [2.75, 3.469, 9.043], [3.684, 1.366, 9.583], [3.707, 6.101, 10.193], [1.177, 5.737, 10.31], [0.016, 3.072, 10.768], [2.459, 1.434, 11.294], [2.552, 4.086, 12.132], [0.002, 0.48, 12.27], [2.504, 6.707, 13.306], [0.01, 4.862, 13.233], [1.238, 2.274, 14.202], [3.731, 2.278, 14.151], [2.487, 4.892, 15.037], [-0.015, 6.704, 15.09], [-0.028, 4.013, 16.155], [2.501, 0.503, 16.164], [2.494, 3.192, 17.303], [-0.019, 1.332, 17.276], [1.23, 5.807, 18.064], [3.759, 5.803, 18.069]]}}], "notes_on_the_results": {"notes": ["the search could add or remove atoms at the chemical potentials given, as if from a reservoir, and the interface energy includes what that gained; had the two crystals been their only source, with pure elements left over, the same cells would give 3.30 J/m², or less if those elements reacted in turn"]}, "run_times": ["structure search with the learned potential PET-MAD, 3 runs (131 to 202 atoms): 787 to 1,423 s each on 16 vCPUs (AMD EPYC).", "r²SCAN relaxation in our DFT code (131 atoms): 319 s on 16 vCPUs (AMD EPYC).", "r²SCAN single point in our DFT code (131 atoms): 339 s on 16 vCPUs (AMD EPYC)."]}